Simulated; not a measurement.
{"material": "amorphous Hf₇₆Al₁₃La₁₁ oxynitride with 34% N", "family": "amorphous high-κ oxides", "design": {"base": "Hf", "second": "Al", "second_percent": 13, "third": "La", "third_percent": 11, "fourth": null, "fourth_percent": 0, "nitrogen": 34}, "nominal_atomic_percent": {"Al": 4.99, "Hf": 29.15, "La": 4.22, "N": 20.96, "O": 40.68}, "method": "The learned potential PET-MAD-S 1.6 cooled 6 melts of about 101 atoms (starting temperature 4200 to 4500 K) at 92 to 99 K/ps, with its pressure corrected to DFT's, to 45% of their starting temperature, and then to 300 K in a few ps. r²SCAN+rVV10 then relaxed each glass's atoms and volume at 0 K. Springs kept the hot anions from pairing. So fast a quench leaves more disorder than a real glass has, and the composition may really crystallise or unmix. VASP then calculated the cells in r²SCAN+rVV10 at one k-point, without spin. A cell counts as relaxed if no force is over 0.15 eV/Å. A learned potential proposes how the ions follow a strain or a field, and directions in which it slides are pinned. That can leave one cell's modulus a fifth too high. The moduli are Voigt's averages, an upper bound. Neighbours are counted within 1.32 times the cation's usual distance to its three nearest anions, and their means are over the cations. The mean bond length averages each kind of bond's median. The formation energy is from the elements' crystals and molecules, whose runs had their own cutoff and k-meshes, with no correction. The electrons' responses are plain r²SCAN's. The spectrum is of independent electrons on a finer mesh, with the empty bands raised by HSE06's shift. Tauc's line is fitted where α is 30,000 to 200,000 per cm, and no gap is given where it ends well below the cells' lowest transitions. The index is at 633 nm, from ε∞ in a finite field, with that spectrum's dispersion.", "check_against_measurements": {"summary": "Against measurements on dense films and bulk glasses of oxides and oxynitrides, this method's mean error, and its root-mean-square error in a change, were: density 1% low and 5% (45 cases); Young's modulus 18% low and 21% (29 cases); index 1% high and 3% (34 cases); dielectric constant κ 3% low and 37% (76 cases); Tauc gap 13% low and 23% (31 cases, and 1 with no value). Over amorphous materials of all sorts, they were 1% high and 2% for 50 bond lengths, and 1% high and 13% for 53 coordination numbers. No formation energy or thermal conductivity was compared.", "properties": {"density": {"bar": "met", "least_change_taken_as_resolved": "12%"}, "Young's modulus": {"bar": "missed, with an error in a change of 21% (23% among films), against a bar of 11% and 64% for predicting no change", "least_change_taken_as_resolved": "26%"}, "refractive index": {"bar": "missed, with an error in a change of 4.1% among films, against a bar of 3.5% and 19% for predicting no change", "least_change_taken_as_resolved": "7%"}, "dielectric constant κ": {"bar": "missed, with an error in a change of 37% (45% among films), against a bar of 15% and 90% for predicting no change", "least_change_taken_as_resolved": "57%"}, "Tauc gap": {"bar": "missed, with an error in a change of 23%, against a bar of 9% and 39% for predicting no change", "least_change_taken_as_resolved": "26%"}, "mean bond length": {"bar": "missed, with an error in a change of 2.7% among films, against a bar of 2% and 22% for predicting no change", "least_change_taken_as_resolved": "4%"}, "mean coordination number": {"bar": "missed, with an error in a change of 13% (15% among films), against a bar of 10% and 69% for predicting no change", "least_change_taken_as_resolved": "17%"}}}, "density_g_per_cm3": {"mean": 8.683, "standard_error": 0.046, "cells": 6}, "youngs_modulus_gpa": {"mean": 141.162, "standard_error": 3.822, "cells": 6}, "refractive_index": {"mean": 2.29, "standard_error": 0.007, "cells": 4}, "static_dielectric_constant": {"mean": 21.129, "standard_error": 0.436, "cells": 4}, "tauc_gap_ev": {"mean": 3.592, "standard_error": 0.141, "cells": 4}, "mean_coordination": {"mean": 5.849, "standard_error": 0.023, "cells": 6}, "mean_bond_length_angstrom": {"mean": 2.152, "standard_error": 0.005, "cells": 6}, "formation_energy_ev_per_atom": {"mean": -2.942, "standard_error": 0.01, "cells": 6}, "reuss_lower_bound_on_youngs_modulus_gpa": 117.846, "neighbours": {"Al": {"N": {"number": 1.6, "median_distance_angstrom": 1.918}, "O": {"number": 2.867, "median_distance_angstrom": 1.801}}, "Hf": {"N": {"number": 2.299, "median_distance_angstrom": 2.132}, "O": {"number": 3.616, "median_distance_angstrom": 2.125}}, "La": {"N": {"number": 1.8, "median_distance_angstrom": 2.533}, "O": {"number": 5.24, "median_distance_angstrom": 2.537}}, "N": {"Al": {"number": 0.378, "median_distance_angstrom": 1.918}, "Hf": {"number": 3.205, "median_distance_angstrom": 2.132}, "La": {"number": 0.354, "median_distance_angstrom": 2.533}}, "O": {"Al": {"number": 0.35, "median_distance_angstrom": 1.801}, "Hf": {"number": 2.602, "median_distance_angstrom": 2.125}, "La": {"number": 0.533, "median_distance_angstrom": 2.537}}}, "spectrum": {"note": "Near and below the gap it includes the defect states that so fast a quench leaves.", "photon_energy_ev": [2.6, 3.1, 3.6, 4.1, 4.6, 5.1, 5.6, 6.1, 6.6], "epsilon_2": [0.0, 0.0, 0.07, 0.442, 1.281, 2.514, 3.651, 4.494, 5.088]}, "notes_on_the_results": {"remarks": ["HSE06's highest filled and lowest empty levels at Γ, which may be a defect's, lie 3.77, 3.41, 3.65, 3.51 eV apart in the cells. It puts the six levels on each side of the gap 0.84 eV further apart, on average, than r²SCAN does.", "Tauc's line is fitted to the cells' mean r²SCAN spectrum of independent electrons, raised by that much, where α is 30,000 to 200,000 cm⁻¹. α first reaches 10,000 cm⁻¹ at 3.75 eV and 100,000 cm⁻¹ at 4.60 eV.", "The cells' own indices are 2.309, 2.277, 2.280, 2.294, and those cells' mean density is 8.736 g/cm³."]}, "run_times": ["melt and quench on the learned potential PET-MAD-S 1.6 (with VASP's single points, to correct its pressure), 6 runs (99 to 104 atoms): 6,214 to 6,660 s each on 4 vCPUs (AMD EPYC).", "r²SCAN+rVV10 relaxation in VASP, 6 runs (99 to 104 atoms): 515 to 2,769 s each on 16 vCPUs (AMD EPYC, Intel Xeon).", "r²SCAN response to a field in VASP, 4 runs (99 to 104 atoms): 2,716 to 4,007 s each on 16 vCPUs (AMD EPYC).", "r²SCAN+rVV10 force constants in VASP, 4 runs (99 to 104 atoms): 846 to 1,269 s each on 16 vCPUs (AMD EPYC, Intel Xeon).", "r²SCAN+rVV10 elastic constants in VASP, 6 runs (99 to 104 atoms): 1,096 to 4,616 s each on 16 vCPUs (AMD EPYC, Intel Xeon).", "HSE06 levels in VASP, 4 runs (99 to 104 atoms): 179 to 304 s each on 16 vCPUs (AMD EPYC, Intel Xeon).", "r²SCAN optical spectrum in VASP, 4 runs (99 to 104 atoms): 490 to 1,262 s each on 16 vCPUs (AMD EPYC)."]}